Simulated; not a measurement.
{"formula": "Au2(SeO3)2(SeO4)", "space_group": "Cmc2_1", "property": "point defect", "of": {"defect": "F on O's site", "site": ["O", "4a", 0, 0.2897, 0.8111]}, "method": {"name": "HSE06 supercell at one k-point, with the atoms held where r²SCAN+rVV10 left them after a search in PBEsol, and corrected for its size", "program": "VASP 6.6.1, with our DFT code for the band gap and the permittivities, and pydefect 0.10.1 for the correction", "known_error": "Twenty donors' levels were 0.13 eV from measured ones on average, but the eight deeper than 0.1 eV were 0.3 off and the worst 1.2."}, "notes": ["Only the nearest neighbours are listed, so longer bonds may be left out.", "The remaining notes are on the crystal's structure and ground state.", "In our tests on compounds of Rh, Ir, Pd, Pt or Au with oxygen or a halogen, the gap in r²SCAN+rVV10 was typically 30 to 50% narrower than HSE06's, which may itself be too wide."], "caution": "Some of these results are doubtful; see the notes after them.", "values": {"host_band_gap_eV": 2.67, "stable_charges": [1, 0, -1], "transition_levels": [{"charges": "+1/0", "above_valence_band_eV": 2.25, "below_conduction_band_eV": 0.41}, {"charges": "0/-1", "above_valence_band_eV": 2.58, "below_conduction_band_eV": 0.09}]}, "structure": {"cell": {"a": 16.738, "b": 6.293, "c": 8.269}, "sites": [["Au", "8b", 0.1597, 0.0324, 0], ["Se", "4a", 0, 0.1351, 0.6558], ["Se", "8b", 0.1605, 0.4587, 0.3785], ["O", "4a", 0, 0.2349, 0.476], ["O", "4a", 0, 0.2897, 0.8111], ["O", "8b", 0.0793, 0.0362, 0.1783], ["O", "8b", 0.1533, 0.3461, 0.0219], ["O", "8b", 0.1698, 0.2776, 0.535], ["O", "8b", 0.2402, 0.0287, 0.8212]], "relaxed_in": "r²SCAN+rVV10", "starting_structure": "a measured one from the Crystallography Open Database"}, "ground_state": {"method": "r²SCAN+rVV10", "program": "our DFT code", "energy_above_hull_meV_per_atom": 8, "magnetic_order": "none"}, "notes_on_the_results": {"notes": ["Charges from +1 to −1 were calculated, in a supercell of 90 atoms whose images lie 10.4 Å apart. There, at one mean-value k-point, away from Γ, VASP relaxed 13 defect structures with PBEsol, and then, with r²SCAN+rVV10, the best at each charge that the defect held. A relaxation stops, often at its first step in the second functional, once it is predicted to gain under 4 meV more in the first or 8 meV in the second, and that gain is counted. One that runs out of steps may have up to 50 meV left. The size correction (after Kumagai and Oba) uses a static permittivity of 4.3 to 8.4 by axis. Of three sites it is on the one that is lowest at a charge of +1, by 0.59 and 0.60 eV in PBEsol. Its other charges were started only there, and on another site its levels may differ. Of the six sites that O has, only three were calculated.", "VASP then ran HSE06 on four of the defect's structures and on the perfect cell, with the atoms held. Those are the states that were stable in r²SCAN or might become so, and the hybrid hasn't tested any other charge. The valence-band top is the perfect cell's highest level, moved by r²SCAN's step from its k-point to the true top, and the gap of 2.7 eV is HSE06's by our DFT code. These values leave out spin–orbit coupling, which widens the ground state's gap by 0.08 eV.", "As the Fermi level rises through the gap, the defect's charge goes from +1 to 0, then −1. (+1/0) lies 2.25 eV above the valence-band top and 0.41 eV below the conduction-band bottom. (0/−1) lies 2.58 eV above the valence-band top and 0.09 eV below the conduction-band bottom.", "Counting from the valence-band top, the study from r²SCAN+rVV10's energies, in the same gap, has (+1/0) at 2.03 eV; (0/−1) unsettled at 2.45 eV. That study's energy at a charge of 0 isn't plain r²SCAN's, whose self-interaction tends to spread a carrier. The trapped electron's energy is taken from its orbital, as calculated in the same structure without that carrier. Not all of that study's levels are settled.", "At a charge of +1, it has 1 Se at 1.73 Å, where O had 1 Se at 1.61 Å. At a charge of 0, with one unpaired electron and 56% of the atoms' spin on one Au, it has 1 Se at 1.75 Å, where O had 1 Se at 1.61 Å. At a charge of −1, it has 2 Se at 2.04 to 2.47 Å, where O had 1 Se at 1.61 Å, and lies 1.2 Å off the site.", "With self-interaction taken out, the study in r²SCAN traps an electron 0.64 eV from the conduction-band bottom, at a charge of 0. Methods can differ by half an eV or more on such a carrier, even on one structure.", "The level (0/−1) lies so near the conduction-band bottom that the charge −1 may not be stable. HSE06 often makes so wide a gap too narrow, by a few tenths of an eV or, in the widest, by over 2 eV, so levels may lie further from one edge or both than is given, and one just inside the true gap may be missed."]}, "run_times": {"this_property": ["Our DFT code, r²SCAN single point (30 atoms, 24 k-points): 29 s on 4 vCPUs (AMD EPYC).", "Our DFT code, r²SCAN single point (30 atoms, 96 k-points): 18 s on 16 vCPUs (AMD EPYC).", "Our DFT code, r²SCAN single point with band energies (30 atoms, 24 k-points, bands at 49 k-points): 26 s on 16 vCPUs (AMD EPYC).", "Our DFT code, r²SCAN single point with band energies, 2 runs (30 atoms): 30 s (24 k-points, bands at 8 k-points) and 31 s (48 k-points, bands at 4 k-points) on 4 vCPUs.", "Our DFT code, HSE06 single point (30 atoms, 48 k-points): 2.3 min on 32 vCPUs (AMD EPYC).", "Our DFT code, r²SCAN DFPT Γ-point phonons, permittivity and Born charges with their ground state (30 atoms, 48 k-points, further k-points of its own for the field's response): 12 s on one H100 GPU.", "pydefect, finite-size charge corrections, 18 runs: 2 to 4 s each on 4 vCPUs, summing to 43 s.", "Its runs, timed or not, include those on the perfect crystal, and the semilocal search for the defect's structures."]}}